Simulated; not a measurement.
{"formula": "Cu2ZnO4", "space_group": "Fd-3m", "property": "electronic permittivity and Born charges", "method": {"name": "HSE06 perturbation theory, with the ions held, on the structure from r²SCAN, in its magnetic order", "program": "dft", "known_error": "In our tests of HSE06 on 15 magnetic insulators, beside four in which it gave no value or didn't finish, the electronic permittivity was typically 6% from the measured one, and no crystal's mean error was much over 10%, except in two compounds of Eu, whose values were 20 and 51% too high."}, "notes": ["The indices and the reflectance, at normal incidence, hold well below the gap and above the vibrations, and the polarisability is by Clausius and Mossotti's relation.", "Tensors have x along a and y in the plane of a and b, and a Born tensor is that of the atom at its site's listed position, with a row for each direction of the field.", "The structure's stability wasn't tested in HSE06.", "The remaining notes are on the crystal's structure and ground state.", "A non-collinear magnetic order, of which none was calculated, may be lower.", "r²SCAN can choose the wrong magnetic order, or give one to a crystal that really has none."], "caution": "Some of these results are doubtful; see the notes after them.", "values": {"electronic_permittivity": 7.9, "refractive_index": 2.81, "principal_refractive_indices": [2.81, 2.81, 2.81], "birefringence": 0.0, "reflectance_below_the_gap": 0.226, "electronic_polarisability_Å3_per_formula_unit": 11.8, "electronic_permittivity_tensor": [[7.9, 0, 0], [0, 7.9, 0], [0, 0, 7.9]], "born_charges_e": [{"site": "Cu", "mean": 2.51, "tensor": [[2.51, 0.94, 0.94], [0.94, 2.51, 0.94], [0.94, 0.94, 2.51]]}, {"site": "Zn", "mean": 2.42}, {"site": "O", "mean": -1.86, "tensor": [[-1.86, 0.09, 0.09], [0.09, -1.86, 0.09], [0.09, 0.09, -1.86]]}]}, "structure": {"origin_choice": 2, "cell": {"a": 8.268}, "sites": [["Cu", "16c", 0, 0, 0], ["Zn", "8b", 0.375, 0.375, 0.375], ["O", "32e", 0.239, 0.239, 0.239]], "relaxed_in": "r²SCAN", "starting_structure": "a calculated one from the Materials Project"}, "ground_state": {"method": "r²SCAN", "program": "dft", "energy_above_hull_meV_per_atom": 0, "magnetic_order": "ferromagnetic"}, "notes_on_the_results": {"notes": ["Where the gap without exact exchange is narrow or closed, as it is here, HSE06's electronic permittivity can be far off.", "The remaining notes are on the crystal's structure and ground state.", "Without a U, the gap in r²SCAN of a compound with moments on an open d shell can be several times too narrow."]}, "run_times": {"this_property": ["HSE06 single point (14 atoms, 4×4×4 k-mesh, spin-polarised): 51 s on 16 vCPUs (AMD EPYC).", "HSE06 DFPT permittivity and Born charges with their ground state (14 atoms, 4×4×4 k-mesh, 6×6×6 k-mesh for the field's response in a reduced basis, 2×2×2 k-mesh for the exact exchange in that response, spin-polarised): 15 min on 16 vCPUs (AMD EPYC).", "Together these used 4.2 vCPU-hours."]}}